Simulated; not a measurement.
{"formula": "GaAlAs2", "space_group": "P-4m2", "property": "phonon-limited carrier mobility", "of": {"carriers": "electrons"}, "method": {"name": "Iterated Boltzmann equation with all phonons and electron–phonon matrix elements in PBEsol at the structure given, dipoles and quadrupoles included, on bands that our own script fitted to HSE06's, with spin–orbit coupling in the bands but not in the permittivities", "program": "ABINIT 10.8.3, and our DFT code for HSE06's bands", "known_error": "It leaves out defects, dopants and two-phonon scattering, and in our tests on ten mobilities it gave 0.7 to 3.2 times the measured value, and typically 1.7 times."}, "notes": ["The mobility is the ordered model's. Order can split the bands' edges, and scattering by disorder is left out, so the disordered alloy's may be several times lower.", "Values without an axis are means over directions.", "The acoustic phonons' share is that of the resistivity's mean over directions, on the coarser mesh of wavevectors.", "The remaining notes are on the crystal's structure and ground state.", "The gap in r²SCAN is typically 20 to 30% too narrow, by our tests."], "structure": {"cell": {"a": 4.013, "c": 5.668}, "sites": [["Ga", "1a", 0, 0, 0], ["Al", "1c", 0.5, 0.5, 0.5], ["As", "2g", 0, 0.5, 0.2507]], "relaxed_in": "r²SCAN", "starting_structure": "an ordered model of a disordered alloy, made by putting other elements into a structure from the Materials Project or the Crystallography Open Database and relaxing it with the learned potential PET-OMat"}, "values": {"drift_mobility_300K_cm2_per_V_s": 1700, "drift_mobility_by_axis_300K_cm2_per_V_s": {"a": 1600, "c": 1700}, "weighted_mobility_300K_cm2_per_V_s": 260, "diffusion_coefficient_300K_cm2_per_s": 44, "momentum_relaxation_time_300K_fs": 160, "acoustic_branches_share_of_resistance_to_nearest_5_percent": 15, "conductivity_mass_300K_in_electron_masses": 0.17, "density_of_states_mass_of_all_valleys_300K_in_electron_masses": 0.29, "effective_density_of_states_300K_1e19_per_cm3": 0.39, "modelled_seebeck_coefficient_at_1e18_per_cm3_300K_microvolt_per_K": -290, "modelled_highest_power_factor_300K_microwatt_per_cm_K2": 30, "electronic_permittivity": 9.5, "static_permittivity": 11.5, "highest_phonon_energy_meV": 48}, "ground_state": {"method": "r²SCAN", "program": "our DFT code", "energy_above_hull_meV_per_atom": 4, "magnetic_order": "none"}, "notes_on_the_results": {"notes": ["The electrons lie in two valleys at R. The band's next minimum is 0.07 eV further from the gap, in one valley at Γ. HSE06 can misplace one valley against another by 0.1 eV, which could change the mobility severalfold.", "The permittivities are PBEsol's, with its gap widened by 0.84 eV, as much as HSE06 widens it between PBEsol's edges. 1/ε∞ − 1/ε₀, together with the polar phonons' energy, sets how strongly those of long wavelength scatter. At shorter wavelengths the scattering keeps more of PBEsol's own screening.", "The Seebeck coefficient and the power factor are from a model with these carriers alone, in which the conductivity is a power of the energy, fitted to the Boltzmann equation's solution. The power factor is the highest within the doping that the model covers, at about 5 × 10¹⁸ per cm³. The model leaves out scattering by dopants, screening by their carriers, and phonon drag. In our tests on 19 samples of seven crystals, within the doping that it covers, the model gave 0.3 to 1.4 times the measured Seebeck coefficients, and typically 0.8 times. It gave 1.2 to 6 times four measured power factors.", "With PBEsol's own bands (conductivity mass 0.14 mₑ) and electronic permittivity (11.4), the mobility would be about 1.8 times as high. With a third as many wavevectors for the carriers, the mobility is 9% higher, so a finer mesh would probably lower it further. That is for the mean. The coarser mesh gives 1,800 in every direction.", "A first run, on a mesh of 74×74×46 wavevectors for the carriers, gave 1,800 cm²/(V s) as a mean over directions, with 1,800 in the basal plane and 1,900 along c. Since its power factor was 32 μW/(cm K²), against 40 with a third as many, a second run was made on 106×106×68, and the other numbers here are from that."]}, "run_times": {"this_property": ["ABINIT, PBEsol search for band valleys with its ground state (4 atoms, bands with spin–orbit coupling): 8.5 min on 32 vCPUs (Intel Xeon).", "ABINIT, PBEsol DFPT electron–phonon coupling with its ground state and iterative Boltzmann mobilities, 2 runs (4 atoms, 48-point q-mesh, bands with spin–orbit coupling): 42 min (k-meshes up to 74×74×46 near the band edge) and 2.1 h (k-meshes up to 106×106×68 near the band edge) on 60 vCPUs."]}}